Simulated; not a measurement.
{"formula": "SrCaAu2Sb2", "space_group": "P-3m1", "property": "orbital make-up of the electronic states", "method": {"name": "r²SCAN+rVV10, with Löwdin's projections of the states", "program": "our DFT code", "known_error": "In our tests on 61 crystals, our DFT code and VASP agreed within 0.05 eV on a centre and 1 point on a share nine times in ten, but another choice of orbitals often changes a share by 10 to 60% of itself, and typically moves a centre by 0.1 eV, or by 0.3 for an early metal's d and 0.7 for a metal's p."}, "notes": ["Our DFT code projects the states on free atoms' orbitals, made orthogonal by Löwdin's method, and our own script averages over energy, so counts and shares are approximate.", "A shell's centre is the mean energy of the middle 80% of its filled states, over all its element's atoms, and its marks are the means around their 10% and 90% points. Its count includes its share of the bonds, so a formally empty shell has one too.", "Energies are from the Fermi level, and states are counted down to −12 eV, or −17 for Sb 5s and Sb 5p. A shell may have gaps between its marks, so its centre is a mean and needn't be a level. Weight in a distant band can pull a mark far out, and the centre too.", "Densities of states are of both spins, and are converged to about 5%, except beside narrow peaks and in dips. Those at the Fermi level are averaged over about 0.1 eV, so beside a steep edge they take in its tail.", "The rest of the states lies in shells that aren't named, such as most elements' outer s, or in no orbital, as between the atoms. Most metals' empty p shells aren't projected on, so their neighbours' counts and shares take in part of that weight.", "The empty d shells of Sr and Ca are projected on for the shares, and not for the counts.", "The d shells of Sr and Ca are wide enough to take in part of the neighbours' states, so their weight at the Fermi level can be too high.", "These states are calculated without spin–orbit coupling, which would split Au 5d and Sb 5p."], "structure": {"cell": {"a": 4.665, "c": 8.383}, "sites": [["Sr", "1a", 0, 0, 0], ["Ca", "1b", 0, 0, 0.5], ["Au", "2d", "1/3", "2/3", 0.2746], ["Sb", "2d", "1/3", "2/3", 0.7451]], "relaxed_in": "r²SCAN+rVV10", "starting_structure": "a calculated one from the Open Quantum Materials Database"}, "values": {"filled_shells": {"Au 5d": {"electrons_per_atom": 9.8, "centre_eV": -5.48, "lower_mark_eV": -6.5, "upper_mark_eV": -4.2}, "Sb 5s": {"electrons_per_atom": 1.7, "centre_eV": -10.28, "lower_mark_eV": -11.2, "upper_mark_eV": -5.0}, "Sb 5p": {"electrons_per_atom": 4.4, "centre_eV": -3.36, "lower_mark_eV": -6.6, "upper_mark_eV": -1.4}}, "states_at_the_fermi_level_per_eV_per_atom": 0.038, "mean_states_per_eV_per_atom_in_ranges_from_the_fermi_level": {"−1.5 to 0 eV": 0.18, "−0.3 to 0 eV": 0.024, "0 to 0.3 eV": 0.15, "0 to 1.5 eV": 0.45}, "shares_at_the_fermi_level_percent": {"Sb 5p": 32, "Ca 3d": 17, "Au 5d": 10, "Sr 4d": 8, "Sb 5s": 7, "the rest": 25}, "states_at_the_fermi_level_per_eV_per_atom_of_its_element": {"Sr 4d": 0.019, "Ca 3d": 0.04, "Au 5d": 0.011, "Sb 5s": 0.009, "Sb 5p": 0.037}}, "ground_state": {"method": "r²SCAN+rVV10", "program": "our DFT code", "energy_above_hull_meV_per_atom": 2, "magnetic_order": "none"}, "notes_on_the_results": {"notes": ["Within 1.5 eV of the Fermi level the density of states, per eV and atom and averaged over about 0.1 eV, is highest (1.02) at the lower end of that range. Within 1.5 eV of the Fermi level it is lowest (0.023) at −0.15 eV."]}, "run_times": {"this_property": ["Our DFT code, r²SCAN+rVV10 single point with density of states, 2 runs (6 atoms, 405 k-points, 2,048-point k-mesh for the density of states): 13 to 14 s each on 16 vCPUs (AMD EPYC).", "Of these, the runs added for the analysis of the shells (methods run: r²SCAN+rVV10) used 3.7 vCPU-minutes.", "Of these, the runs added for the analysis of the Fermi level (methods run: r²SCAN+rVV10) used 3.5 vCPU-minutes.", "A calculation may also rest on runs that weren't added for it."]}}